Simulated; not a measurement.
{"formula": "Y3Ru2Tl", "space_group": "P4/mmm", "property": "relaxed structure and formation energy", "method": {"name": "r²SCAN", "program": "our DFT code", "known_error": "On alloys and other crystals with few anions or none in our tests, it missed measured formation enthalpies by 0.05 eV per atom and volumes by 1.5% on average. Its competing phases and elements may have used any of our builds. Put on one zero, their energies agreed within 0.13 meV per atom in nine of ten, but about one magnetic run in fifty ended in another state."}, "notes": ["A learned potential took the relaxation's first steps, and DFT finished it. No distortion of lower symmetry was looked for, except any that an order of spins or orbitals brings, so the crystal may be unstable against one.", "The values with spin–orbit coupling rest on a further run, with no atom moved. All the others leave it out. In our tests on six compounds, our DFT code and VASP differed by 0.01 eV per atom on average in the coupling's effect on the formation energy.", "The hull is built from a list of measured and predicted phases of these elements, in the same method. Most of those were relaxed by a learned potential and then loosely by DFT, which in a few left the potential's cell as it was.", "In our tests the cohesive energies of 22 transition metals missed by 0.4 eV per atom on average, and a compound carries its elements' errors in proportion.", "Without spin–orbit coupling, which lowers free atoms of Tl, Pb, Bi and Po, the cohesive energy is too high.", "The states at the Fermi level are averaged over about 0.1 eV.", "A label such as Y1 counts that element's sites, in the structure's order.", "The formation energy is relative to hcp Y (ferromagnetic in r²SCAN, unlike the real metal; the moments lower that metal by about 40 meV per Y atom), hcp Ru and hcp Tl.", "Our list of phases has no other structure of this formula, so none was compared."], "values": {"formation_energy_eV_per_atom": -0.407, "energy_above_hull_meV_per_atom": 3, "cohesive_energy_eV_per_atom": 4.91, "band_gap_eV": 0.0, "states_at_fermi_level_per_eV_per_atom": 0.51, "unenhanced_sommerfeld_coefficient_mJ_per_K2_per_mol_of_atoms": 1.2, "density_g_per_cm3": 8.41, "volume_Å3_per_atom": 22.15, "magnetic_order": "none", "formation_energy_with_spin_orbit_eV_per_atom": -0.426, "band_gap_with_spin_orbit_eV": 0.0, "states_at_fermi_level_with_spin_orbit_per_eV_per_atom": 0.51, "dimensions_of_bonding": 3, "is_polar": false, "nearest_neighbours_Å": {"Y–Ru": 2.91, "Y–Tl": 3.32}, "neighbours": {"Y1": "8 Ru at 3.00 Å and 6 Y (2 at 3.30 and 4 at 3.46 Å)", "Y2": "4 Ru at 2.91 Å, 5 Y (1 at 3.30 and 4 at 3.46 Å) and 4 Tl at 3.32 Å", "Ru": "8 Y (4 at 2.91 and 4 at 3.00 Å) and 5 Ru at 3.46 Å", "Tl": "8 Y at 3.32 Å and 4 Tl at 3.46 Å"}, "shortest_distances_of_other_pairs_Å": {"Ru–Tl": 3.82}, "lowest_mixture_of_other_formulas": [{"formula": "Y2RuTl", "space_group": "P4/mmm", "share_of_atoms": 0.667, "formation_energy_eV_per_atom": -0.453, "structure_is_from": "Alexandria"}, {"formula": "Y3Ru2", "space_group": "I4/mmm", "share_of_atoms": 0.208, "formation_energy_eV_per_atom": -0.331, "structure_is_by_analogy": true}, {"formula": "YRu2", "space_group": "P6_3/mmc", "share_of_atoms": 0.125, "formation_energy_eV_per_atom": -0.314, "structure_is_from": "the Materials Project"}], "energy_above_that_mixture_meV_per_atom": 3}, "structure": {"cell": {"a": 3.459, "c": 11.109}, "sites": [["Y", "1a", 0, 0, 0], ["Y", "2g", 0, 0, 0.2973], ["Ru", "2h", 0.5, 0.5, 0.1557], ["Tl", "1d", 0.5, 0.5, 0.5]], "relaxed_in": "r²SCAN", "before_relaxation": {"source": "a calculated one from the Alexandria database", "space_group": "P4/mmm", "cell": {"a": 3.454, "c": 11.369}, "sites": [["Y", "1a", 0, 0, 0], ["Y", "2g", 0, 0, 0.2939], ["Ru", "2h", 0.5, 0.5, 0.1541], ["Tl", "1d", 0.5, 0.5, 0.5]]}}, "notes_on_the_results": {"notes": ["The relaxed crystal is itself among the listed phases, one from Alexandria.", "No lower state came from starting with parallel or opposed spins."]}, "run_times": {"relaxation_and_ground_state": ["The learned potential PET-MAD, first guess at the structure, which DFT may not use (6 atoms): 12 s on 4 vCPUs (Intel Xeon).", "Our DFT code, r²SCAN single point, 11 runs: from 6 s (6 atoms, 256 k-points, light settings) to 55 s (12 atoms, 128 k-points, spin-polarised, light settings) on 4 vCPUs (Intel Xeon), summing to 3.9 min.", "Our DFT code, r²SCAN relaxation (6 atoms, 288 k-points, 7 steps): 22 s on 4 vCPUs (Intel Xeon).", "Our DFT code, r²SCAN single point with band energies (6 atoms, 324 k-points, bands at 175 k-points): 17 s on 4 vCPUs (Intel Xeon).", "Our DFT code, r²SCAN single point with density of states (6 atoms, 144 k-points, 1,152-point k-mesh for the density of states): 15 s on 4 vCPUs (Intel Xeon).", "Our DFT code, r²SCAN+SOC single point with density of states (6 atoms, 144 k-points, 1,152-point k-mesh for the density of states): 19 s on 16 vCPUs (Intel Xeon).", "Together these used 25 vCPU-minutes."]}}